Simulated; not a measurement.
{"formula": "V5Cr4Ir", "space_group": "P4/mmm", "property": "relaxed structure and formation energy", "method": {"name": "r²SCAN", "program": "dft", "known_error": "On magnetic metals in our tests, it missed measured formation enthalpies by 0.08 eV per atom and volumes by 2% on average. Its competing phases and elements may have used any of our builds. Put on one zero, their energies agreed within 0.13 meV per atom in nine of ten, but about one magnetic run in fifty ended in another state."}, "notes": ["A learned potential took the relaxation's first steps, and DFT finished it. No distortion of lower symmetry was looked for, except any that an order of spins or orbitals brings, so the crystal may be unstable against one.", "The values with spin–orbit coupling rest on a further run, with no atom moved and the spins started along c. All the others leave it out.", "The hull is built from a list of measured and predicted phases of these elements, in the same method. Most of those were relaxed by a learned potential and then loosely by DFT, which in a few left the potential's cell as it was.", "In our tests the cohesive energies of 22 transition metals missed by 0.4 eV per atom on average, and a compound carries its elements' errors in proportion.", "The states at the Fermi level are averaged over about 0.1 eV.", "A label such as V1 counts that element's sites, in the structure's order.", "The formation energy is relative to bcc V, antiferromagnetic bcc Cr and fcc Ir.", "Our list of phases has no other structure of this formula, so none was compared.", "r²SCAN puts the magnetic metals Cr, Fe and Co too low in energy beside many of their compounds, so one that has been made can seem unstable, most of all where that element is among its competing phases. In our tests, the formation energies of CoSb, Co₂P, Zr₂Co, HfCo₂, FeGe, FeSi and Cr₃Si lay about 0.1 to 0.2 eV per atom above measured ones, but those of Pt's alloys with Cr or Fe (CrPt₃, FePt, FePt₃ and Fe₃Pt) lay about as far below.", "r²SCAN can give a metal moments that are too large, or that the real one lacks, and can choose the wrong order."], "values": {"formation_energy_eV_per_atom": -0.135, "energy_above_hull_meV_per_atom": 102, "cohesive_energy_eV_per_atom": 4.58, "band_gap_eV": 0.0, "states_at_fermi_level_per_eV_per_atom": 0.64, "unenhanced_sommerfeld_coefficient_mJ_per_K2_per_mol_of_atoms": 1.51, "density_g_per_cm3": 8.47, "volume_Å3_per_atom": 12.84, "magnetic_order": "ferrimagnetic", "kind_of_order_is_decided_in_this_method": true, "net_moment_μB_per_formula_unit": 1.25, "formation_energy_with_spin_orbit_eV_per_atom": -0.135, "band_gap_with_spin_orbit_eV": 0.0, "states_at_fermi_level_with_spin_orbit_per_eV_per_atom": 0.63, "dimensions_of_bonding": 3, "is_polar": false, "nearest_neighbours_Å": {"V–Cr": 2.5, "V–Ir": 2.63}, "neighbours": {"V1": "8 Cr at 2.55 Å and 6 V (2 at 2.93 and 4 at 2.94 Å)", "V2": "8 Cr (4 at 2.54 and 4 at 2.55 Å) and 6 V (1 at 2.86, 1 at 2.93 and 4 at 2.94 Å)", "V3": "4 Cr at 2.50 Å, 4 Ir at 2.63 Å and 6 V (1 at 2.86, 4 at 2.94 and 1 at 3.23 Å)", "Cr1": "8 V (4 at 2.54 and 4 at 2.55 Å) and 6 Cr (5 at 2.94 and 1 at 2.95 Å)", "Cr2": "8 V (4 at 2.50 and 4 at 2.55 Å), 5 Cr (4 at 2.94 and 1 at 2.95 Å) and 1 Ir at 2.99 Å", "Ir": "8 V at 2.63 Å, 4 Ir at 2.94 Å and 2 Cr at 2.99 Å"}, "lowest_mixture_of_other_formulas": [{"formula": "V7Ir", "space_group": "I4/mmm", "share_of_atoms": 0.4, "formation_energy_eV_per_atom": -0.31, "structure_is_from": "Alexandria"}, {"formula": "Cr", "share_of_atoms": 0.4}, {"formula": "V3Ir", "space_group": "Pm-3n", "share_of_atoms": 0.2, "formation_energy_eV_per_atom": -0.563, "structure_is_from": "the Materials Project"}], "energy_above_that_mixture_meV_per_atom": 102}, "structure": {"cell": {"a": 2.943, "c": 14.824}, "sites": [["V", "1a", 0, 0, 0], ["V", "2g", 0, 0, 0.198], ["V", "2g", 0, 0, 0.391], ["Cr", "2h", 0.5, 0.5, 0.0992], ["Cr", "2h", 0.5, 0.5, 0.298], ["Ir", "1d", 0.5, 0.5, 0.5]], "relaxed_in": "r²SCAN", "before_relaxation": {"source": "a calculated one from the Alexandria database", "space_group": "P4/mmm", "cell": {"a": 2.929, "c": 14.79}, "sites": [["V", "1a", 0, 0, 0], ["V", "2g", 0, 0, 0.1966], ["V", "2g", 0, 0, 0.3879], ["Cr", "2h", 0.5, 0.5, 0.0981], ["Cr", "2h", 0.5, 0.5, 0.2962], ["Ir", "1d", 0.5, 0.5, 0.5]]}}, "run_times": {"relaxation_and_ground_state": ["The learned potential PET-OMat, first guess at the structure, which DFT may not use (10 atoms): 10 s on 4 vCPUs (AMD EPYC).", "r²SCAN single point, 2 runs (10 atoms, spin-polarised): 33 s (64 k-points) and 80 s (256 k-points, light settings) on 4 vCPUs.", "r²SCAN single point (20 atoms, 128 k-points, spin-polarised, light settings): 51 s on 16 vCPUs (AMD EPYC).", "r²SCAN relaxation, 5 runs: from 10 s (10 atoms, 324 k-points, 6 steps) to 35 s (20 atoms, 162 k-points, spin-polarised, 7 steps) on 16 vCPUs (AMD EPYC), summing to 1.7 min.", "r²SCAN single point, 63 runs (10 atoms): from 16 s to 1.9 min (both of those: 288 k-points, spin-polarised, light settings) on 4 vCPUs, summing to 48 min.", "r²SCAN single point, 13 runs (20 atoms, spin-polarised): from 10 s (144 k-points, light settings) to 89 s (338 k-points) on 16 vCPUs, summing to 4.6 min.", "r²SCAN single point with band energies (10 atoms, 676 k-points, bands at 175 k-points, spin-polarised): 20 s on 16 vCPUs (AMD EPYC).", "r²SCAN single point with density of states (10 atoms, 162 k-points, 1,296-point k-mesh for the density of states, spin-polarised): 11 s on 16 vCPUs (Intel Xeon).", "r²SCAN+SOC single point with density of states (10 atoms, 162 k-points, 1,296-point k-mesh for the density of states): 36 s on 16 vCPUs (AMD EPYC).", "Together these used 5.6 vCPU-hours."]}}